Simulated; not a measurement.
{"formula": "YAl3N4", "space_group": "Cm", "property": "Pockels effect", "method": {"name": "r²SCAN perturbation theory for χ⁽²⁾, the Raman tensors, the Born charges and the vibrations at Γ, in a clamped cell at 0 K and at low optical frequency", "program": "The DFT code for χ⁽²⁾, the Raman tensors and the refractive indices for the vibrations, the Born charges and the clamped permittivity for the crystal's structure, with our own scripts for combining those by Veithen, Gonze and Ghosez's formula", "known_error": "In our tests on ten bulk crystals with gaps over 1.5 eV in r²SCAN, a main entry was typically 16% from the measured one and 0.6 to 1.3 times it, but three or four times off against films of AlN and GaN, and other entries were rougher."}, "notes": ["r is in Voigt's notation, with x along a, y along b and z normal to both. Symmetry gives the entries that aren't listed, and all change sign in the inverted crystal.", "Each largest value is over all polarisations of the light and directions of the field. The field's sense, which isn't given, is the one that makes r positive, and its parts' signs follow that.", "A field E changes the refractive index n by −n³rE/2.", "The electrons' and the ions' parts are given for the six largest entries only.", "The remaining notes are on the crystal's structure and ground state.", "The gap in r²SCAN is typically 20 to 30% too narrow, by our tests."], "values": {"largest_r_pm_per_V": 2.45, "largest_n3r_pm_per_V": 28.0, "largest_n3r_over_the_permittivity_along_the_field_pm_per_V": 2.64, "of_the_largest_r": {"light_polarised": "along b", "field": "at θ = 6° from z and φ = 180° from x", "electrons_part_pm_per_V": 1.68, "ions_part_pm_per_V": 0.77, "clamped_permittivity_along_the_field": 10.8, "vibrations_that_give_most": [{"frequency_cm-1": 620, "part_pm_per_V": 0.83, "kinetic_energy": "70% on N and 29% on Al"}, {"frequency_cm-1": 516, "part_pm_per_V": 0.3, "kinetic_energy": "54% on N and 44% on Al"}]}, "of_the_largest_n3r_over_the_permittivity": {"light_polarised": "along b", "field": "at θ = 16° from z and φ = 180° from x", "refractive_index": 2.253, "r_pm_per_V": 2.41, "electrons_part_pm_per_V": 1.57, "ions_part_pm_per_V": 0.84, "clamped_permittivity_along_the_field": 10.4, "vibrations_that_give_most": [{"frequency_cm-1": 620, "part_pm_per_V": 0.86, "kinetic_energy": "70% on N and 29% on Al"}, {"frequency_cm-1": 516, "part_pm_per_V": 0.32, "kinetic_energy": "54% on N and 44% on Al"}]}, "r_pm_per_V": {"r23": -2.43, "r42": -1.79, "r53": -1.15, "r33": 0.95, "r31": -0.73, "r11": -0.4, "r62": 0.3, "r21": 0.27, "r13": -0.17, "r51": -0.04}, "electrons_parts_pm_per_V": {"r23": -1.72, "r42": -1.7, "r53": -0.55, "r33": -0.03, "r31": -0.54, "r11": -0.01}, "ions_parts_pm_per_V": {"r23": -0.71, "r42": -0.09, "r53": -0.6, "r33": 0.98, "r31": -0.19, "r11": -0.39}, "refractive_indices_for_light_polarised": {"at θ = 66° from z and φ = 180° from x": 2.204, "along b": 2.253, "at θ = 24° from z and φ = 0° from x": 2.278}}, "structure": {"cell": {"a": 11.845, "b": 3.27, "c": 5.734, "beta": 118.32}, "sites": [["Y", "2a", 0, 0, 0], ["Al", "2a", 0.236, 0, 0.8851], ["Al", "2a", 0.4981, 0, 0.4855], ["Al", "2a", 0.7509, 0, 0.4139], ["N", "2a", 0.0531, 0, 0.6809], ["N", "2a", 0.3038, 0, 0.2897], ["N", "2a", 0.5733, 0, 0.2668], ["N", "2a", 0.7878, 0, 0.784]], "relaxed_in": "r²SCAN", "starting_structure": "an ordered model of a disordered alloy, made by putting other elements into a structure from the Materials Project or the Crystallography Open Database and relaxing it with the learned potential PET-OMat"}, "ground_state": {"method": "r²SCAN", "program": "dft", "energy_above_hull_meV_per_atom": 276, "magnetic_order": "none"}, "notes_on_the_results": {"notes": ["The electrons' response keeps r²SCAN's own gap, which is about 3.1 eV on its k-mesh, though a mesh can miss the band edges. The cell is clamped, as above its acoustic resonances, so the part that a piezoelectric strain adds is left out.", "The product n³r is largest for about the same light and field as r.", "The structure was relaxed with older ones. The vibrations and the Born charges have the older ones too."]}, "run_times": {"this_property": ["r²SCAN DFPT Γ-point phonons, permittivity and Born charges with their ground state (8 atoms, 96 k-points, further k-points of its own for the field's response): 10 s on 16 vCPUs (AMD EPYC).", "r²SCAN DFPT Raman tensors and χ⁽²⁾ with their ground state (8 atoms, 75 k-points, further k-points of its own for the field's response): 69 s on 16 vCPUs (Intel Xeon).", "Together these used 21 vCPU-minutes."]}}